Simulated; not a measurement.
{"material": "amorphous Si₆₄Al₃₆ oxynitride with 52% N", "nominal_atomic_percent": {"Al": 14.73, "N": 30.73, "O": 28.36, "Si": 26.18}, "how_its_cells_were_made": "The learned potential PET-MAD-S 1.6 cooled 6 melts of about 100 atoms (starting temperature 3700 to 4100 K) at 82 to 91 K/ps, with its pressure corrected to DFT's, to 45% of their starting temperature, and then to 300 K in a few ps. VASP, in r²SCAN+rVV10 without spin, then relaxed each glass's atoms and volume at 0 K. Springs kept the hot anions from pairing. So fast a quench leaves more disorder than a real glass has, and the composition may really crystallise or unmix.", "cell": "Number 1 of 6. One cell's values scatter about the glass's.", "atoms_in_the_cell": {"Al": 15, "N": 31, "O": 28, "Si": 26}, "structure": {"method": "A learned potential's quench, last relaxed in r²SCAN+rVV10 by our DFT code.", "cubic_cell_side_angstrom": 10.41, "positions_angstrom": {"Al": [[1.42, 2.09, 8.0], [4.07, 1.82, 1.27], [7.14, 2.32, 0.28], [6.5, 3.09, 6.15], [0.83, 7.95, 4.29], [2.29, 5.68, 6.09], [1.44, 5.79, 2.02], [1.08, 1.86, 0.79], [0.32, 6.35, 9.71], [3.67, 3.08, 6.74], [3.85, 7.69, 6.36], [9.19, 4.16, 0.11], [4.31, 6.3, 0.71], [6.01, 7.86, 9.84], [6.86, 6.89, 7.19]], "N": [[9.42, 3.06, 4.04], [0.07, 0.66, 5.31], [9.39, 10.39, 7.88], [4.26, 9.43, 6.68], [0.16, 2.88, 6.92], [3.92, 10.27, 9.2], [4.07, 2.87, 2.94], [1.99, 3.86, 8.37], [0.38, 7.23, 0.94], [6.11, 6.56, 0.91], [3.54, 6.22, 7.35], [4.08, 4.94, 9.91], [3.66, 10.33, 1.57], [4.74, 8.32, 3.55], [8.83, 5.54, 1.37], [5.48, 1.74, 0.13], [6.84, 2.17, 4.21], [1.53, 4.23, 3.02], [6.32, 0.63, 7.92], [0.4, 9.2, 2.83], [2.61, 7.12, 4.83], [8.36, 1.63, 9.5], [8.06, 2.12, 6.48], [3.0, 1.58, 7.36], [9.75, 9.99, 0.65], [9.88, 4.85, 9.05], [0.88, 1.48, 2.56], [0.02, 8.35, 5.88], [6.79, 9.55, 5.36], [0.57, 5.65, 6.59], [5.26, 0.46, 3.61]], "O": [[1.85, 9.17, 0.06], [7.1, 6.93, 3.98], [8.14, 0.05, 3.18], [4.15, 7.9, 10.34], [3.12, 6.54, 2.13], [4.82, 5.64, 3.82], [8.48, 6.7, 6.84], [2.64, 2.7, 0.42], [5.61, 7.25, 5.88], [1.61, 9.84, 7.46], [8.47, 8.14, 2.2], [2.59, 10.05, 4.06], [6.29, 9.54, 10.29], [4.9, 2.43, 5.59], [5.1, 3.92, 7.5], [10.32, 3.22, 1.15], [7.32, 4.1, 0.09], [6.76, 4.7, 5.47], [2.13, 2.09, 4.63], [6.98, 4.51, 2.86], [0.14, 6.54, 3.31], [6.01, 6.19, 8.57], [3.02, 4.2, 5.38], [6.52, 8.46, 7.96], [0.7, 1.3, 9.56], [0.06, 7.53, 8.48], [1.62, 5.23, 0.29], [7.98, 2.35, 1.81]], "Si": [[0.28, 3.08, 2.83], [3.45, 9.41, 0.14], [6.89, 0.39, 4.15], [6.4, 5.47, 4.13], [0.15, 9.88, 6.64], [6.15, 8.13, 4.57], [5.11, 2.09, 3.99], [7.17, 5.34, 1.18], [5.55, 0.39, 9.53], [9.5, 6.89, 2.05], [9.18, 9.62, 2.29], [0.38, 4.37, 7.7], [0.67, 8.91, 1.1], [4.62, 5.31, 8.32], [7.91, 3.01, 3.23], [9.64, 2.21, 5.69], [8.0, 1.13, 7.86], [3.98, 9.86, 3.17], [10.06, 7.05, 6.96], [9.62, 0.46, 9.56], [1.33, 0.75, 4.04], [2.6, 4.15, 9.91], [3.18, 10.39, 7.62], [3.79, 6.89, 3.62], [2.72, 3.41, 3.91], [5.94, 9.66, 6.96]]}}, "density": {"method": "The volume that VASP's r²SCAN+rVV10 gave after the learned potential's quench.", "known_error": "It was 4% from the measured density (root mean square) in 45 oxide glasses and dense films.", "g_per_cm3": 2.97}, "thermal_conductivity": {"method": "Calculated by the harmonic theory of Allen and Feldman, in r²SCAN+rVV10 without spin, by our plane-wave PAW DFT code. That relaxed the cell's atoms again at its volume, to 0.003 eV/Å, and found its force constants by perturbation theory, at 500 eV and Γ. They were interpolated to 4×4×4 wavevectors, with the long-ranged forces of the Born charges. A mode's diffusivity sums its couplings to the others by the heat flux, and we gave that sum's delta function a Gaussian's standard deviation of 1.7 meV, which is four spacings of the lower half of the modes. The modes have Bose–Einstein statistics, and the structure is frozen at every temperature. Anharmonicity, the long free paths of sound waves, any electrons' heat and a film's interfaces are left out.", "known_error": "It usually reads low, and it failed its check on films. For about 55 bulk oxide glasses at room temperature, it gave a median 0.8 of the measured value, and 0.65 to 1.1 for eight in ten. About a quarter of those were measured as diffusivities, which we multiplied by our own heat capacities. For 19 oxide and nitride films the median was 0.8 too, but that range was 0.5 to 1.6, and it predicted the changes between one laboratory's films no better than assuming none. In–Zn and In–Ga–Zn oxides read 0.45 to 0.75, and no oxide of Hf or Zr could be checked. Other temperatures are nearly unchecked, and the cold values can be much lower still, as Si₃N₄'s was at 100 K.", "cautions": ["Some of these results are doubtful; see the notes after them."], "at_300_k_w_per_m_k": 1.27, "along_x_y_and_z_at_300_k_w_per_m_k": [1.32, 1.26, 1.22], "by_temperature_w_per_m_k": {"100 K": 0.487, "150 K": 0.769, "200 K": 0.985, "250 K": 1.15, "300 K": 1.27, "400 K": 1.43, "500 K": 1.53, "600 K": 1.59}, "notes_on_the_results": {"cautions": ["In this cell, halving or doubling the Gaussian changes the value at 100 K by 11%."]}}, "dielectric_response": {"method": "Perturbation theory in r²SCAN+rVV10 by our DFT code, on a shifted 2×2×2 mesh, with the ions' part from the harmonic modes at Γ. One soft mode can dominate that part in a cell.", "known_error": "These weren't themselves checked against measurements. In 356 oxide cells both constants were a median 2% above those of a method in VASP, whose static constant erred by about 25% against measured oxides. That one was 1.6 to 1.8 times too high for five of nine films with much La or Zr, and only 0.4 to 0.6 of the four highest measured constants, those of Nb₂O₅, SrTa₂O₆, LaLuO₃ and a bismuth borate.", "electronic_dielectric_constant": 3.39, "static_dielectric_constant": 8.17, "mean_born_charges_e": {"Al": 2.81, "N": -2.27, "O": -1.96, "Si": 3.19}}, "run_times": ["r²SCAN+rVV10 relaxation, perturbation theory with a field and Allen–Feldman sums in our DFT code (100 atoms): 340 s on 16 vCPUs (AMD EPYC)."]}